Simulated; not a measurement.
{"formula": "PbTiO3", "space_group": "R-3", "property": "effective masses", "method": {"name": "r²SCAN without spin–orbit coupling or phonons, as the bare bands' conductivity masses, averaged over each edge's carriers at 300 K", "program": "The DFT code and BoltzTraP2 26.3.1", "known_error": "In our tests against HSE06 with spin–orbit coupling, r²SCAN's mean masses were 8% off for the electrons of 12 semiconductors and 13% off for the holes of nine, which were mostly too light."}, "notes": ["A carrier's mass is the harmonic mean over directions.", "The distance to the next band is the least at one k-point, among the states within 0.1 eV of the edge.", "Spin–orbit coupling on its heavy atoms can change the masses markedly.", "Coordinates of k are in the reciprocal axes of the conventional cell.", "The remaining notes are on the crystal's structure and ground state.", "The gap in r²SCAN is typically 20 to 30% too narrow, by our tests."], "caution": "The crystal's structure or ground state is in some doubt; see the notes after the results.", "structure": {"cell": {"a": 5.164, "c": 21.246}, "sites": [["Pb", "6c", 0, 0, 0.1052], ["Ti", "6c", 0, 0, 0.3327], ["O", "18f", 0, 0.3693, 0.9495]], "relaxed_in": "r²SCAN", "starting_structure": "a calculated one from the Open Quantum Materials Database"}, "values": {"electron_mass_mₑ": 1.1, "electron_masses_by_direction_mₑ": {"in the ab plane": 1.2, "along c": 0.83}, "electron_density_of_states_mass_mₑ": 4.4, "effective_density_of_conduction_states_at_300_K_per_cm3": 2.3e+20, "conduction_bottom_at": "near k = (0.12, 0.42, 0)", "distance_to_the_next_conduction_band_eV": 0.16, "hole_mass_mₑ": 0.62, "hole_masses_by_direction_mₑ": {"in the ab plane": 0.57, "along c": 0.78}, "hole_density_of_states_mass_mₑ": 0.61, "effective_density_of_valence_states_at_300_K_per_cm3": 1.2e+19, "valence_top_at": "Γ", "distance_to_the_next_valence_band_eV": 1.12}, "ground_state": {"method": "r²SCAN", "program": "dft", "energy_above_hull_meV_per_atom": 20, "magnetic_order": "none"}, "notes_on_the_results": {"notes": ["The remaining notes are on the crystal's structure and ground state.", "The crystal's relaxation moved far from the starting structure.", "The crystal lies 20 meV per atom above another structure of this formula, a measured one (COD 2107521) in space group P4mm."]}, "run_times": {"this_property": ["r²SCAN single point with band energies, 2 runs (10 atoms, 81 k-points): 9 s (bands at 47 k-points) and 11 s (bands at 56 k-points) on 4 vCPUs (AMD EPYC).", "r²SCAN single point with band energies, 4 runs (10 atoms, 81 k-points): from 8 s (bands at 265 k-points) to 17 s (bands at 320 k-points) on 16 vCPUs (AMD EPYC), summing to 49 s.", "BoltzTraP2, band interpolation and Boltzmann transport (10 atoms, 4 bands, 616 irreducible k-points): 28 s on 4 vCPUs (AMD EPYC).", "Together these used 16 vCPU-minutes."]}}